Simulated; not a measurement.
{"title": "Electromigration: the electrons' wind on dissolved Pd as it jumps into a vacancy of Ru", "method": "Plane-wave PAW DFT, at 570 eV with a Fermi–Dirac smearing of 0.1 eV and no spin–orbit coupling, in a cell of 72 sites at the cold lattice. r²SCAN relaxed this named jump's ends, from shaken starts, and its path, by a nudged elastic band of five images, and searched its start and top for lower electronic states. Other routes through the crystal weren't searched here. On a spline through that band, and with no further relaxation, 9 images (half of them by symmetry) gave self-consistent Hamiltonians on 6×6×6 k-points, which the program projected on s, p and d orbitals on 2×2×2. The highest energy is that of a parabola through the top three. The wind is from our own script, and not from that program. It sets each Hamiltonian into the infinite crystal, solves for the scattered waves at the Fermi level (broadened by 0.06 eV) to all orders, fills them as a current would with one relaxation time for all, and sums their work on the atom and its yielding neighbours. Between images it interpolates the Hamiltonians by a cubic, and takes more points of that wherever the force peaks. PBEsol, RPBE and LAK take the same path, scaled to each one's own volume of the crystal, and start from the same spin state. This is a jump in the bulk, whereas atoms in a thin line mostly move along its boundaries and faces. LAK's energies aren't given.", "our tests": "From cells of 64 sites to ones of 108 or 125, r²SCAN's K changed by 1 to 11% for the own atoms of Al, Cu and Mo, by 9 µΩ·cm (over half of a value near zero) for Rh's, and by 40% for Ni in NiAl. From about 100 sites to twice as many, it changed by 7% for that jump and by 4% for one of Al in CuAl2. Twice as many images changed it by 2% or less for Mn in Cu and Nb in Al3Nb, by 3 and 12 µΩ·cm (17% and nearly all, of values near zero) for Ir in IrAl and Rh in RhSi, and by 6 to 48% for Co in Cu, Rh, Ir, W and Co2Si, whose electronic state seems to switch on the way. A band of 11 images changed it by at most 5% in five crooked jumps, and twice the broadening raised Mo's by 11%. On unrelaxed jumps in PBEsol, a rough second route through the program's own linear response gave the force at the top within about 15% in Cu and Al and 35% in Mo. The single relaxation time is untested, and matters most where electrons and holes nearly cancel.", "lab check": "This method missed its lab check. Against 14 firmly measured effective charges times resistivities, nearly all in noble or simple metals, the main method had the wrong sign in 1 (sodium, whose cold cell distorted), and erred by a factor of 1.7 on average, with a wrong sign counted as tenfold. Against 14 less certain ones it had the wrong sign in 4, and the factor was 3.3. In transition metals its sign was wrong in 3 of 4. Most measurements include the direct force, and laboratories differ severalfold. We found none for Ru, Mo, Rh, Ir, W or a compound.", "host": {"formula": "Ru", "structure": "hcp", "space group": "P6_3/mmc (194)", "a, b and c in r²SCAN, Å": [2.705, 2.705, 4.264]}, "jump": {"sites": "from the Ru site to another", "length, Å": 2.7, "in units of a, b and c": [1.0, 1.0, 0.0], "its path, in r²SCAN": "With its copies this jump leads only within layers."}, "result": {"about": "K is the current's work over the whole jump, divided by the jump's length, the charge e and the current density. It's negative where the atom is pushed along the electrons' flow, towards the anode, and K over the metal's resistivity is the wind's part of this jump's effective charge Z*. The field's direct force isn't in it. An element's measured Z* combines all the jumps that carry it through the crystal, and a solute's also has the flow of vacancies around it.", "the wind's coefficient K, in µΩ·cm, for a current along the jump": {"r²SCAN": -35, "PBEsol": -34, "RPBE": -32, "LAK": -35}, "K with the Fermi level 0.05 eV lower and higher, in r²SCAN": [-35, -35], "direction": "As calculated, with the current along the jump, the wind pushes it along the electrons' flow in each method, and their range is 9% of their mean. K's real sign may be the opposite, since this method often had the wrong sign against the few, uncertain measurements in transition metals.", "the size of its mean force at 10 MA/cm², in r²SCAN, eV/µm": 0.035, "the highest energy over the start, with no current, eV": {"r²SCAN": 1.86, "PBEsol": 1.96, "RPBE": 1.71}, "rates": {"about": "The common logarithm of (kT/h) exp(−E/kT), per second, for this jump once the vacancy is there, with the highest energy as E. The prefactor is assumed, so it may be a power of ten or two off. In our tests, larger cells changed such barriers by up to 7%, or by up to about 2.5 powers of ten at 105 °C.", "105 °C": {"r²SCAN": -11.9, "PBEsol": -13.2, "RPBE": -9.9}, "400 °C": {"r²SCAN": -0.8, "PBEsol": -1.5, "RPBE": 0.3}}}, "along the path, in r²SCAN": {"the atom's progress along the jump at each image, Å": [0.06, 0.35, 0.68, 1.01, 1.35, 1.69, 2.03, 2.35, 2.65], "energy at each image, eV": [0.0, 0.29, 1.0, 1.66, 1.86, 1.66, 1.0, 0.29, 0.0], "K in each stretch between images, µΩ·cm": [-136, -56, 27, 7, 7, 27, -56, -137], "its nearest atoms in r²SCAN, Å": {"at the start": ["4 Ru at 2.66", "2 Ru at 2.69", "2 Ru at 2.70", "2 Ru at 2.74", "1 Ru at 2.81"], "at the top": ["1 Ru at 2.42", "2 Ru at 2.49", "1 Ru at 2.57", "4 Ru at 2.83"]}, "the whole defect's resistivity, µΩ·cm per at.%": {"by our script, with Ziman's formula, along the jump": {"at the start": 8.57, "at the middle image": 13.3}, "at the start, as a mean over directions": {"by that formula": 8.29, "by the program's own solver, in r²SCAN": 8.05}}}, "series": ["The electrons' wind on dissolved Pd in conductors for wiring", "The electrons' wind on atoms that jump 2.70 Å into a vacancy of Ru"], "structures, in r²SCAN": {"crystal": {"primitive vectors, Å": [[2.7045, 0.0, 0.0], [-1.3523, 2.3422, 0.0], [0.0, 0.0, 4.2635]], "atoms, Å": ["Ru 0 1.5615 1.0659", "Ru 1.3523 0.7807 3.1976"], "supercell, in primitive vectors": [[2, 4, 0], [-4, -2, 0], [0, 0, 3]]}, "the jump's two sites, Å": [[0.0, 1.5615, 1.0659], [1.3523, 3.9036, 1.0659]], "the atom and its nearest at the start, from its first site": ["Pd 0.023 0.051 0", "Ru 0.02 1.595 2.163", "Ru 0.02 1.595 -2.163", "Ru 1.364 -0.771 2.15", "Ru 1.363 -0.772 -2.15", "Ru -1.356 -0.791 2.151", "Ru -1.355 -0.791 -2.151", "Ru 2.721 0.002 0", "Ru -1.36 2.37 -0.001", "Ru -2.714 -0.005 0", "Ru 1.358 -2.348 -0.001", "Ru -1.376 -2.38 0", "Ru 2.67 1.576 2.122", "Ru 2.67 1.576 -2.122", "Ru -2.706 1.555 2.133", "Ru -2.706 1.554 -2.132", "Ru 0 -3.117 2.127", "Ru 0 -3.117 -2.127", "Ru -0.001 0.007 4.262", "Ru -0.001 0.008 -4.262"], "the atom and its nearest at the top, from its first site": ["Pd 0.821 1.084 -0.001", "Ru 2.918 -0.121 0", "Ru -0.044 1.588 -2.276", "Ru -0.044 1.588 2.276", "Ru -1.407 2.373 0", "Ru 1.335 -0.744 2.099", "Ru 1.335 -0.746 -2.099", "Ru 2.663 1.559 -2.099", "Ru 2.663 1.559 2.098", "Ru 1.354 -2.348 0", "Ru 4.062 2.345 0", "Ru -1.306 -0.78 -2.129", "Ru -1.306 -0.78 2.13", "Ru 1.375 3.861 -2.129", "Ru 1.375 3.861 2.13", "Ru -2.659 -0.02 0", "Ru 0.041 4.658 0", "Ru -1.345 -2.374 0", "Ru 2.736 4.696 0"]}, "run_times": ["r²SCAN relaxation of the perfect crystal (2 atoms): 9 s on 8 vCPUs (AMD EPYC).", "r²SCAN relaxations and nudged elastic band in the DFT code (71 atoms): 7,240 s on 16 vCPUs (Intel Xeon 6975P-C).", "r²SCAN single points along a jump, with their models in local orbitals, in the DFT code (71 atoms): 1,836 s on 16 vCPUs (AMD EPYC 9R45).", "PBEsol stresses of the perfect crystal, for its volume, in the DFT code (2 atoms): 14 s on 8 vCPUs (AMD EPYC).", "PBEsol single points along a jump, with their models in local orbitals, in the DFT code (71 atoms): 2,221 s on 16 vCPUs (Intel Xeon).", "RPBE stresses of the perfect crystal, for its volume, in the DFT code (2 atoms): 15 s on 8 vCPUs (AMD EPYC).", "RPBE single points along a jump, with their models in local orbitals, in the DFT code (71 atoms): 1,867 s on 16 vCPUs (AMD EPYC).", "LAK stresses of the perfect crystal, for its volume, in the DFT code (2 atoms): 19 s on 8 vCPUs (AMD EPYC).", "LAK single points along a jump, with their models in local orbitals, in the DFT code (71 atoms): 5,061 s on 16 vCPUs (Intel Xeon).", "r²SCAN residual resistivity in the DFT code (71 atoms): 381 s on 16 vCPUs (AMD EPYC)."]}